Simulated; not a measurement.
{"formula": "ErSi", "space_group": "Cmcm", "property": "relaxed structure and ground state", "method": {"name": "r²SCAN+D4", "program": "our DFT code", "in_general": "The crystal is relaxed with density functional theory in our DFT code, a plane-wave PAW code, using r²SCAN+D4, with spin. That is r²SCAN, a meta-GGA functional, with the D4 correction for dispersion forces. DFT starts from a learned potential's guess (PET-MAD or PET-OMat) where that lies near the starting structure, and from the starting structure too where the guess goes far. A few collinear magnetic orders are tried wherever a moment survives, and the relaxation keeps the starting symmetry unless such an order lowers it. All this is at 0 K, for perfectly ordered crystals, without zero-point energy, spin–orbit coupling or a Hubbard U. D4 adds an attraction between pairs of atoms, whose strength goes by their elements, their numbers of neighbours and their estimated charges, and a term for triples. For many elements the pairs' strength can change abruptly with the number of neighbours, which put steps of up to 40 meV per atom in the energies of their measured crystals as we scaled the cells. Such steps turned up with Be, Na, Mg, K, Ca, Cr, Mn, Fe, Co, Ni, Rb, Sr, Tc, Ru, Pd, In, Sn, Cs, Ba, Eu, Re, Os, Tl and Pb, though seldom with some of them. Smaller ones, of up to about 7 meV per atom, also turned up with some of the other elements, most often Mo and W.", "caveats": ["Holding 4f in the core leaves false steps in formation energy. Beyond La's own error against measurement, our sesquioxides in plain r²SCAN are bound too weakly by 0.4 eV for each Pr, 0.25 for Nd and 0.1 for Sm, and too strongly by up to 0.1 for Tb to Er and 0.2 for Tm.", "The steps are smaller in alloys. The energy above competing phases mostly cancels these steps. A frozen 4f shell overstates the lanthanides' contraction. In our r²SCAN tests against measured cells, insulators' volumes were typically 2% too large with Pr or Nd and 1 to 2% too small with Dy to Tm, against 0.5% too large with Y, La or Lu.", "Our PAW files hold the 4f electrons of Er in the core, as those of a trivalent ion, so its 4f moments and levels are left out unless a method treats that shell by name."]}, "notes": ["Er is calculated as trivalent, with its 4f electrons held in the core, so their moment and levels are left out. Its PAW file is pslibrary's, regenerated by Quantum ESPRESSO 7.5's atomic code with an added f projector that was set by agreement with VASP.", "Holding 4f in the core leaves false steps in formation energy. Beyond La's own error against measurement, our sesquioxides in plain r²SCAN are bound too weakly by 0.4 eV for each Pr, 0.25 for Nd and 0.1 for Sm, and too strongly by up to 0.1 for Tb to Er and 0.2 for Tm. Gd's and Lu's, with 4f in the valence, are 0.15 and 0.2 too weak on that scale. The steps are smaller in alloys. The energy above competing phases mostly cancels these steps. A frozen 4f shell overstates the lanthanides' contraction. In our r²SCAN tests against measured cells, insulators' volumes were typically 2% too large with Pr or Nd and 1 to 2% too small with Dy to Tm, against 0.5% too large with Y, La or Lu."], "structure": {"cell": {"a": 4.209, "b": 10.375, "c": 3.787}, "sites": [["Er", "4c", 0, 0.1404, 0.25], ["Si", "4c", 0, 0.4229, 0.25]], "relaxed_in": "r²SCAN+D4", "starting_structure": "a measured one from the Crystallography Open Database", "before_relaxation": {"space_group": "Cmcm", "cell": {"a": 4.195, "b": 10.353, "c": 3.779}, "sites": [["Er", "4c", 0, 0.142, 0.25], ["Si", "4c", 0, 0.413, 0.25]]}}, "values": {"volume_Å3_per_atom": 20.67, "density_g_per_cm3": 7.85, "band_gap_eV": 0.0, "magnetic_order_without_4f_moments": "none"}, "measured": ["Measured at an unlisted temperature: a = 4.195 Å, b = 10.353 Å and c = 3.779 Å (Thuéry et al., Journal of Magnetism and Magnetic Materials 109, 197, 1992; COD 1528129). The relaxed volume is 0.8% larger. In the measured cell, the relaxed fractional coordinates put every atom within 0.11 Å of its measured place."], "notes_on_the_results": {"notes": ["Relaxed ErSi: space group Cmcm, 4 atoms in the primitive cell, 20.67 Å³ per atom, 7.85 g/cm³", "Neighbours: Er has 7 Si (4 at 2.91, 1 at 2.93 and 2 at 3.08 Å) and 6 Er (2 at 3.47 and 4 at 3.63 Å). Si has 2 Si at 2.48 Å (100° apart) and 7 Er (4 at 2.91, 1 at 2.93 and 2 at 3.08 Å).", "Formation energy: −0.918 eV per atom, from hcp Er (space group P6_3/mmc) and Si (space group Fd-3m).", "Magnetism: no moments. No lower state came from starting with parallel spins. Er's 4f moment is left out, since its 4f electrons are held in the core.", "Band gap (r²SCAN+D4): none, so it is a metal. The density of states at the Fermi level, averaged over about 0.1 eV, is 0.45 per eV per atom."]}, "run_times": {"this_calculation": ["Our DFT code, r²SCAN+D4 single point, 4 runs (4 atoms): from 5 s (400 k-points, light settings) to 16 s (120 k-points, spin-polarised) on 4 vCPUs, summing to 36 s.", "Our DFT code, r²SCAN+D4 relaxation (4 atoms, 448 k-points, 4 steps): 5 s on 4 vCPUs (AMD EPYC).", "Our DFT code, r²SCAN+D4 relaxation (4 atoms, 2,688 k-points, 6 steps): 13 s on 16 vCPUs (Intel Xeon).", "Our DFT code, r²SCAN+D4 single point with band energies (4 atoms, 576 k-points, bands at 415 k-points): 8 s on 4 vCPUs (AMD EPYC).", "Together these used 6.7 vCPU-minutes."]}}